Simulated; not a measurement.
{"formula": "Ir2HfGa", "space_group": "I4/mmm", "property": "orbital make-up of the electronic states", "method": {"name": "r²SCAN, with Löwdin's projections of the states", "program": "our DFT code", "known_error": "In our tests on 61 crystals, our DFT code and VASP agreed within 0.05 eV on a centre and 1 point on a share nine times in ten, but another choice of orbitals often changes a share by 10 to 60% of itself, and typically moves a centre by 0.1 eV, or by 0.3 for an early metal's d and 0.7 for a metal's p."}, "notes": ["Our DFT code projects the states on free atoms' orbitals, made orthogonal by Löwdin's method, and our own script averages over energy, so counts and shares are approximate.", "A shell's centre is the mean energy of the middle 80% of its filled states, over all its element's atoms, and its marks are the means around their 10% and 90% points. Its count includes its share of the bonds, so a formally empty shell has one too.", "Energies are from the Fermi level, and states are counted down to −12 eV, or −17 for Hf 5d, Ga 4s and Ga 4p. A shell may have gaps between its marks, so its centre is a mean and needn't be a level. Weight in a distant band can pull a mark far out, and the centre too.", "Densities of states are of both spins, and are converged to about 5%, except beside narrow peaks and in dips. Those at the Fermi level are averaged over about 0.1 eV, so beside a steep edge they take in its tail.", "The rest of the states lies in shells that aren't named, such as most elements' outer s, or in no orbital, as between the atoms. Most metals' empty p shells aren't projected on, so their neighbours' counts and shares take in part of that weight.", "These states are calculated without spin–orbit coupling, which would split Hf 5d and Ir 5d."], "structure": {"cell": {"a": 4.189, "c": 7.102}, "sites": [["Ir", "4d", 0, 0.5, 0.25], ["Hf", "2a", 0, 0, 0], ["Ga", "2b", 0, 0, 0.5]], "relaxed_in": "r²SCAN", "starting_structure": "a calculated one from the Open Quantum Materials Database"}, "values": {"filled_shells": {"Ir 5d": {"electrons_per_atom": 8.0, "centre_eV": -3.14, "lower_mark_eV": -5.3, "upper_mark_eV": -1.4}, "Hf 5d": {"electrons_per_atom": 3.0, "centre_eV": -3.63, "lower_mark_eV": -6.8, "upper_mark_eV": -1.2}, "Ga 4s": {"electrons_per_atom": 1.1, "centre_eV": -7.73, "lower_mark_eV": -9.6, "upper_mark_eV": -2.0}, "Ga 4p": {"electrons_per_atom": 2.3, "centre_eV": -4.3, "lower_mark_eV": -6.9, "upper_mark_eV": -1.1}}, "states_at_the_fermi_level_per_eV_per_atom": 0.2, "mean_states_per_eV_per_atom_in_ranges_from_the_fermi_level": {"−1.5 to 0 eV": 0.49, "−0.3 to 0 eV": 0.22, "0 to 0.3 eV": 0.2, "0 to 1.5 eV": 0.35}, "shares_at_the_fermi_level_percent": {"Ir 5d": 46, "Hf 5d": 25, "Ga 4p": 16, "Ga 4s": 3, "the rest": 10}, "states_at_the_fermi_level_per_eV_per_atom_of_its_element": {"Ir 5d": 0.19, "Hf 5d": 0.2, "Ga 4s": 0.024, "Ga 4p": 0.13}}, "ground_state": {"method": "r²SCAN", "program": "our DFT code", "energy_above_hull_meV_per_atom": 0, "magnetic_order": "none"}, "notes_on_the_results": {"notes": ["Within 1.5 eV of the Fermi level the density of states, per eV and atom and averaged over about 0.1 eV, is highest (1.31) at +1.45 eV. Within 1.5 eV of the Fermi level it is lowest (0.20) at +0.25 eV."]}, "run_times": {"this_property": ["Our DFT code, r²SCAN single point with density of states (4 atoms, 10×10×10 k-mesh, 19×19×19 k-mesh for the density of states): 30 s on 4 vCPUs (AMD EPYC)."]}}